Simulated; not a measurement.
{"formula": "Ba2(BO3)Br", "space_group": "P-3m1", "property": "point defect", "of": {"defect": "interstitial Br"}, "method": {"name": "HSE06 supercell at one k-point, with the atoms held where r²SCAN left them after a search in PBEsol, and corrected for its size", "program": "VASP 6.6.1, with our DFT code for the band gap and the permittivities, and pydefect 0.10.1 for the correction", "known_error": "This sort of defect wasn't checked systematically, but donors' levels deeper than 0.1 eV were 0.3 eV from measured ones on average, and anion vacancies' 0.5 eV; it binds localised holes less deeply than our study in r²SCAN, by up to 2 eV in the widest gaps."}, "notes": ["Charges from +1 to −1 were calculated, in a supercell of 56 atoms whose images lie 11.1 Å apart. There, at one mean-value k-point, away from Γ, VASP relaxed twelve defect structures with PBEsol, and then, with r²SCAN, the best at each charge that the defect held. A relaxation stops, often at its first step in the second functional, once it is predicted to gain under 4 meV more in the first or 8 meV in the second, and that gain is counted. One that runs out of steps may have up to 50 meV left. The size correction (after Kumagai and Oba) uses a static permittivity of 7.5 to 9.5 by axis.", "Only its likeliest places were calculated, so a lower one may have been missed. Only the nearest neighbours are listed, so longer bonds may be left out.", "The remaining notes are on the crystal's structure and ground state.", "The gap in r²SCAN is typically 20 to 30% too narrow, by our tests."], "caution": "Some of these results are doubtful; see the notes after them.", "structure": {"cell": {"a": 5.527, "c": 11.089}, "sites": [["Ba", "2d", "1/3", "2/3", 0.0733], ["Ba", "2d", "1/3", "2/3", 0.7019], ["B", "2c", 0, 0, 0.1322], ["O", "6i", 0.1449, 0.8551, 0.8681], ["Br", "2d", "1/3", "2/3", 0.3874]], "relaxed_in": "r²SCAN", "starting_structure": "a calculated one from the Open Quantum Materials Database"}, "values": {"host_band_gap_eV": 4.89, "stable_charges": [0, -1], "further_charges_may_be_stable": true, "transition_levels": [{"charges": "0/-1", "above_valence_band_eV": null, "below_conduction_band_eV": null}]}, "ground_state": {"method": "r²SCAN", "program": "our DFT code", "energy_above_hull_meV_per_atom": 0, "magnetic_order": "none"}, "notes_on_the_results": {"notes": ["VASP then ran HSE06 on two of the defect's structures and on the perfect cell, with the atoms held. Those are the states that were stable in r²SCAN or might become so, and the hybrid hasn't tested any other charge. The valence-band top is the perfect cell's highest level, moved by r²SCAN's step from its k-point to the true top, and the gap of 4.9 eV is HSE06's by our DFT code.", "As the Fermi level rises through the gap, the defect's charge goes from 0 to −1. (0/−1) isn't settled: at a charge of 0, the study in r²SCAN, with self-interaction taken out, traps its hole, and the hybrid binds it less than that study does, and by under 0.6 eV if at all, on a structure from that study. It isn't known whether the defect can turn positive.", "Counting from the valence-band top, the study from r²SCAN's energies, in the same gap, has (0/−1) at 0.85 eV. That study's energy at a charge of 0 isn't plain r²SCAN's, whose self-interaction tends to spread a carrier. The trapped hole's energy is taken from its orbital, as calculated in the same structure without that carrier.", "At a charge of −1, it has 6 Br at 3.59 to 3.63 Å, 6 Ba at 3.75 to 3.78 Å, 2 B at 4.08 Å and 6 O at 4.30 to 4.33 Å.", "With self-interaction taken out, the study in r²SCAN traps a hole 0.85 eV from the valence-band top, at a charge of 0. Methods can differ by half an eV or more on such a carrier, even on one structure.", "At a charge of +1 at least one starting structure didn't settle, or rearranged the whole cell, and is left out.", "These further numbers aren't settled. A state at a charge of 0 isn't counted, since a carrier is bound less than in r²SCAN with its self-interaction taken out. If it is counted, then by HSE06's own states, at 0 and −1, (0/−1) lies 0.30 eV above the valence-band top. The energy of so spread a hole depends on the cell. At its one k-point, the perfect crystal's highest filled level lies 0.04 eV below the valence-band top, and the hole gains up to 0.11 eV by exchange with itself.", "No starting structure put a second hole into the first one's distortion, so a state with two may lie lower than any here, which would deepen its level or add one.", "HSE06 often makes so wide a gap too narrow, by a few tenths of an eV or, in the widest, by over 2 eV, so levels may lie further from one edge or both than is given, and one just inside the true gap may be missed."]}, "run_times": {"this_property": ["Our DFT code, r²SCAN single point (14 atoms, 36 k-points): 6 s on 4 vCPUs (Intel Xeon).", "Our DFT code, HSE06 single point with band energies (14 atoms, 36 k-points, bands at 1 k-point): 27 s on 16 vCPUs (Intel Xeon).", "Our DFT code, r²SCAN single point with band energies (14 atoms, 81 k-points, bands at 4 k-points): 6 s on 4 vCPUs (Intel Xeon).", "Our DFT code, r²SCAN DFPT Γ-point phonons, permittivity and Born charges with their ground state (14 atoms, 36 k-points, further k-points of its own for the field's response): 22 s on 16 vCPUs (AMD EPYC).", "pydefect, finite-size charge corrections, 24 runs: 2 to 4 s each on 4 vCPUs, summing to 60 s.", "Its runs, timed or not, include those on the perfect crystal, and the semilocal search for the defect's structures."]}}